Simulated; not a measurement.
{"formula": "Cd3O2S", "space_group": "Cc", "property": "point defect", "of": {"defect": "Cd on S's site"}, "method": {"name": "r²SCAN supercell at one k-point, searched from several starting structures in PBEsol, relaxed in VASP, given its energies by single points in our DFT code, corrected for its size, and set against HSE06's band edges", "program": "VASP 6.6.1 for the supercells' structures, with our DFT code for their energies, our DFT code for the band edges and the permittivity, and pydefect 0.10.1 for the correction", "known_error": "This sort of defect wasn't checked systematically, but donors' levels deeper than 0.1 eV were 0.4 eV from measured ones on average, and anion vacancies' 0.6 eV; formation energies were 0.5 eV off for Schottky and Frenkel pairs, nearly all in halides, and a like calculation of neutral oxygen vacancies was 0.8 eV off. All those tests but the oxygen vacancies' had VASP's energies for the supercells, and not our DFT code's. The cells weren't relaxed again in our DFT code, which would usually change the energies only slightly."}, "notes": ["Charges from +2 to −4 were calculated, in a supercell of 48 atoms whose images lie 9.9 Å apart. There, at one mean-value k-point, away from Γ, VASP relaxed 19 defect structures with PBEsol, and then, with r²SCAN, the best at each charge that the defect held. A relaxation stops, often at its first step in the second functional, once it is predicted to gain under 4 meV more in the first or 8 meV in the second, and that gain is counted. One that runs out of steps may have up to 50 meV left. The size correction (after Kumagai and Oba) uses a static permittivity of 10.9 to 11.1 by axis, from our DFT code's perturbation theory with r²SCAN. That functional gives this crystal a direct gap of only 0.42 eV, so the permittivity is a rough one, from a coarse k-mesh that avoids the points of high symmetry.", "Only the nearest neighbours are listed, so longer bonds may be left out.", "The remaining notes are on the crystal's structure and ground state.", "The gap of an oxide of Zn, Cd, In or tetravalent Sn in r²SCAN is often half the real one."], "caution": "Some of these results are doubtful; see the notes after them.", "values": {"host_band_gap_eV": 1.14, "stable_charges": [2, 1, 0], "transition_levels": [{"charges": "+2/+1", "above_valence_band_eV": 1.09, "below_conduction_band_eV": 0.05, "kind": "shallow donor"}, {"charges": "+1/0", "above_valence_band_eV": 1.13, "below_conduction_band_eV": 0.01, "kind": "shallow donor"}], "formation_energy_with_fermi_level_at_valence_band_top_eV": {"+2": -2.08, "+1": -0.99, "0": 0.14}, "formation_energy_with_fermi_level_in_mid_gap_eV": -0.94, "growth_for_these_energies": {"favours_the_defect": "most", "chemical_potentials_from_elements_at_0_K_eV": {"Cd": 0.0, "S": -1.62}, "in_equilibrium_with": ["the phases into which the crystal would decompose, in its place", "elemental Cd", "solid CdS from the Materials Project"]}, "opposite_growth": {"chemical_potentials_from_elements_at_0_K_eV": {"Cd": -0.61, "S": -1.0}, "in_equilibrium_with": ["the phases into which the crystal would decompose, in its place", "solid CdO from the Materials Project", "solid CdS from the Materials Project", "solid Cd₃O₂(SO₄) from OQMD"], "adds_to_formation_energy_eV": 1.23}}, "structure": {"cell": {"a": 6.493, "b": 11.371, "c": 6.449, "beta": 108.76}, "sites": [["Cd", "4a", 0, 0.0804, 0], ["Cd", "4a", 0.0561, 0.2263, 0.5059], ["Cd", "4a", 0.0568, 0.3956, 0.0427], ["O", "4a", 0.4116, 0.2587, 0.6427], ["O", "4a", 0.4101, 0.4185, 0.1387], ["S", "4a", 0.4112, 0.0903, 0.1324]], "relaxed_in": "r²SCAN", "starting_structure": "a calculated one from the Alexandria database"}, "ground_state": {"method": "r²SCAN", "program": "our DFT code", "energy_above_hull_meV_per_atom": 88, "magnetic_order": "none"}, "notes_on_the_results": {"notes": ["Aligned by the mean electrostatic potential, HSE06's valence-band top lies 0.50 eV below r²SCAN's, and its conduction-band bottom 0.24 eV above r²SCAN's, whose gap is 0.41 eV with the supercell's settings. Unless it is said below, a deep level stays put while those edges move, so its depth changes by that edge's shift.", "The formation energies and levels are from single points in our DFT code with r²SCAN, at the same k-point, on the structures that VASP relaxed: the perfect cell's and the defect's at charges of +2, −2, −3 and −4. The elements' energies are our DFT code's too, as the chemical potentials are. The structures, the spins, the orbitals that decide which states count and the band masses are VASP's. So are r²SCAN's own gap and band edges above.", "The level (+2/+1) is shallow: no deeper state of its electron was found by a search that began in PBEsol, and a hydrogen-like model with a calculated band mass of 0.11 free-electron masses binds it by roughly 0.052 eV. The level (+1/0) is shallow: no deeper state of its electron was found by a search that began in PBEsol, and a hydrogen-like model with a calculated band mass of 0.11 free-electron masses binds it by roughly 0.013 eV.", "At a charge of +2, it has 2 O at 2.40 to 2.56 Å, 1 S at 2.67 Å and 2 Cd at 2.79 to 2.88 Å, where S had 4 Cd at 2.51 to 2.55 Å (of which 2 Cd are now 3.12 to 3.18 Å away), and lies 1.3 Å off the site.", "These energies put the crystal 88 meV per atom above its competing phases of other formulas, so it is taken as level with them, which narrows the chemical potentials' range or fixes them.", "At a charge of +2 at least one starting structure didn't settle, or rearranged the whole cell, and is left out.", "These numbers aren't settled, and are only for information. With the Fermi level at the valence-band top, the formation energy came out at 14.16 eV at a charge of −4.", "With the Fermi level at the valence-band top, the formation energy is 7.41 eV at a charge of −2 and 10.82 eV at −3. By these runs those charges are never stable, and in a larger cell the defect may not keep them.", "O₂ is taken as no richer than at 1000 K and 1 bar, and all else is at 0 K. With the Fermi level less than 1.04 eV above the valence-band top its energy is below zero, so it would form until it had pushed the Fermi level back. No growth is in equilibrium with so unstable a crystal. Its own atoms' chemical potentials are on average 0.09 eV higher than those that are used, and one element's may be many times that, which would shift the formation energies, but not the levels."]}, "run_times": {"this_property": ["Our DFT code, r²SCAN single point, 6 runs: from 7 s (12 atoms, 36 k-points) to 2.3 min (48 atoms, 1 k-point, spin-polarised, charged cell) on 4 vCPUs, summing to 5.8 min.", "Our DFT code, HSE06 single point (12 atoms, 80 k-points): 84 s on 16 vCPUs (Intel Xeon).", "Our DFT code, r²SCAN single point with band energies (12 atoms, 100 k-points, bands at 4 k-points): 21 s on 4 vCPUs (Intel Xeon 6975P-C).", "Our DFT code, r²SCAN DFPT permittivity and Born charges with their ground state (12 atoms, 36 k-points): 15 min on 4 vCPUs (Intel Xeon Platinum 8488C).", "Our DFT code, r²SCAN DFPT Γ-point phonons with their ground state (12 atoms, 36 k-points): 75 min on 4 vCPUs (Intel Xeon 6975P-C).", "pydefect, finite-size charge corrections, 20 runs: 2 to 3 s each on 4 vCPUs, summing to 48 s.", "Its runs, timed or not, include those on the perfect crystal, and any on an element, but not those behind its hull of competing phases."]}}